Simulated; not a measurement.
{"formula": "KEuP4O12", "space_group": "P2_1", "property": "Bader charges", "method": {"name": "r²SCAN, with Bader's analysis of the density", "program": "our DFT code", "known_error": "In our tests on over 100 crystals, our DFT code's and VASP's mean charges of an element differed by 0.01 e in the median, and by about 0.3 e at most, in perchlorates, where our DFT code's match a calculation with all the electrons."}, "notes": ["Sites are numbered by element in the order of the structure's list, and are given only where an element's atoms differ by 0.05 e or more.", "A Bader charge is not an oxidation state: in a salt it's usually smaller, and in an alloy it also counts how the atoms share the space.", "Our own script averages the atoms' charges, and gives any maximum of the density on a bond between two like atoms of a non-metal or metalloid to those atoms.", "The remaining notes are on the crystal's structure and ground state.", "r²SCAN puts Eu's filled 4f levels too high, which narrows the gap of a compound of divalent Eu or closes it, and its volume can be 5% too small. It also binds trivalent Eu too weakly, by about 0.6 eV for each Eu atom beyond its usual error, in our test against measurement.", "Beside the open 4f shell of trivalent Ce, Eu or Yb, the gap in r²SCAN usually opens at the 4f levels, and was 4 to 8 times too narrow in our tests on five oxides.", "r²SCAN can choose the wrong magnetic order, or give one to a crystal that really has none."], "caution": "The crystal's structure or ground state is in some doubt; see the notes after the results.", "structure": {"cell": {"a": 7.264, "b": 8.415, "c": 7.948, "beta": 91.8}, "sites": [["K", "2a", 0.231, 0.0087, 0.2799], ["Eu", "2a", 0.2645, 0.6928, 0.7556], ["P", "2a", 0.0646, 0.0701, 0.9031], ["P", "2a", 0.1185, 0.441, 0.3988], ["P", "2a", 0.3999, 0.2737, 0.8991], ["P", "2a", 0.5003, 0.0437, 0.6202], ["O", "2a", 0.0313, 0.2867, 0.3525], ["O", "2a", 0.0401, 0.5787, 0.2768], ["O", "2a", 0.0699, 0.6, 0.9626], ["O", "2a", 0.1104, 0.4985, 0.5753], ["O", "2a", 0.1821, 0.9268, 0.9274], ["O", "2a", 0.1876, 0.226, 0.8813], ["O", "2a", 0.3312, 0.9433, 0.613], ["O", "2a", 0.3275, 0.4302, 0.3441], ["O", "2a", 0.4168, 0.434, 0.8232], ["O", "2a", 0.4678, 0.2453, 0.0755], ["O", "2a", 0.468, 0.6457, 0.5297], ["O", "2a", 0.491, 0.6479, 0.2127]], "relaxed_in": "r²SCAN", "starting_structure": "a calculated one from the Materials Project"}, "values": {"mean_charges_e": {"K": 0.89, "Eu": 2.32, "P": 3.88, "O": -1.56}, "charges_of_unlike_sites_e": {"O1": -1.54, "O2": -1.61, "O3": -1.54, "O4": -1.53, "O5": -1.54, "O6": -1.61, "O7": -1.54, "O8": -1.61, "O9": -1.54, "O10": -1.53, "O11": -1.54, "O12": -1.62}, "mean_basin_volumes_Å3": {"K": 19.9, "Eu": 14.7, "P": 2.9, "O": 16.3}}, "ground_state": {"method": "r²SCAN", "program": "our DFT code", "energy_above_hull_meV_per_atom": 0, "magnetic_order": "ferromagnetic", "kind_of_order_is_decided_in_this_method": false}, "notes_on_the_results": {"notes": ["The remaining notes are on the crystal's structure and ground state.", "Its Eu has a moment of about 6 μB, which marks it as trivalent, or nearly so. The real trivalent ion has no moment in its ground state, since its orbital moment, which is left out here, cancels its spin. r²SCAN also puts its one empty majority-spin 4f level at or just above the Fermi level, which closes any real gap or makes it far too narrow.", "The magnetic order is undecided, since the lowest states are too close to rank with confidence."]}, "run_times": {"this_property": ["Our DFT code, r²SCAN single point with Bader charges (36 atoms, 96 k-points, spin-polarised): 4.4 min on 16 vCPUs (AMD EPYC)."]}}